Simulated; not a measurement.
{"formula": "ZnMnSnF6", "space_group": "P-31c", "property": "electronic permittivity and Born charges", "method": {"name": "HSE06 perturbation theory, with the ions held, on the structure from r²SCAN+U (U = 1.7 eV on Mn), in its magnetic order", "program": "dft", "known_error": "In our tests of HSE06 on 15 magnetic insulators, beside four in which it gave no value or didn't finish, the electronic permittivity was typically 6% from the measured one, and no crystal's mean error was much over 10%, except in two compounds of Eu, whose values were 20 and 51% too high."}, "notes": ["The indices and the reflectance, at normal incidence, hold well below the gap and above the vibrations, and the polarisability is by Clausius and Mossotti's relation. A single permittivity is a mean over directions, and the single index and the reflectance follow from the mean electronic permittivity. The principal indices are listed lowest first, and the birefringence is their spread.", "Tensors have x along a and y in the plane of a and b, and a Born tensor is that of the atom at its site's listed position, with a row for each direction of the field.", "The structure's stability wasn't tested in HSE06.", "The values leave out spin–orbit coupling.", "The remaining notes are on the crystal's structure and ground state.", "In our tests on five chlorides and bromides, the gap in r²SCAN with a U was up to 1.5 eV too narrow. We have tested no fluoride, whose gap may be several eV too narrow.", "r²SCAN+U can choose the wrong magnetic order, or give one to a crystal that really has none."], "caution": "The crystal's structure or ground state is in some doubt; see the notes after the results.", "values": {"electronic_permittivity": 2.68, "refractive_index": 1.64, "principal_refractive_indices": [1.637, 1.637, 1.64], "birefringence": 0.004, "reflectance_below_the_gap": 0.058, "electronic_polarisability_Å3_per_formula_unit": 11.2, "electronic_permittivity_tensor": [[2.68, 0, 0], [0, 2.68, 0], [0, 0, 2.69]], "born_charges_e": [{"site": "Zn", "mean": 2.4, "tensor": [[2.45, 0, 0], [0, 2.45, 0], [0, 0, 2.3]]}, {"site": "Mn", "mean": 2.43, "tensor": [[2.51, 0, 0], [0, 2.51, 0], [0, 0, 2.26]]}, {"site": "Sn", "mean": 3.21, "tensor": [[3.12, -0.02, 0], [0.02, 3.12, 0], [0, 0, 3.38]]}, {"site": "F", "mean": -1.34, "tensor": [[-1.21, 0.21, 0.4], [0.2, -1.49, -0.7], [0.38, -0.68, -1.32]]}]}, "structure": {"cell": {"a": 5.462, "c": 10.104}, "sites": [["Zn", "2c", "1/3", "2/3", 0.25], ["Mn", "2d", "2/3", "1/3", 0.25], ["Sn", "2b", 0, 0, 0], ["F", "12i", 0.0118, 0.3645, 0.1401]], "relaxed_in": "r²SCAN+U (U = 1.7 eV on Mn)", "starting_structure": "a calculated one from the Alexandria database"}, "ground_state": {"method": "r²SCAN+U", "program": "dft", "energy_above_hull_meV_per_atom": 60, "magnetic_order": "ferromagnetic", "kind_of_order_is_decided_in_this_method": false}, "notes_on_the_results": {"notes": ["The remaining notes are on the crystal's structure and ground state.", "The magnetic order is undecided, since the lowest states are too close to rank with confidence.", "The gap depends on the order: in r²SCAN+U and on the same k-points, another state, with opposed spins and no net moment, has a gap that is 0.27 eV wider."]}, "run_times": {"this_property": ["HSE06 single point (18 atoms, 12 k-points, spin-polarised): 19 s on 16 vCPUs (AMD EPYC).", "HSE06 DFPT permittivity and Born charges with their ground state (18 atoms, 12 k-points, further k-points of its own for the field's response, spin-polarised): 3.0 min on 16 vCPUs (AMD EPYC).", "Together these used 53 vCPU-minutes."]}}